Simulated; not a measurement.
{"formula": "Ba7Pd(BO3)6", "space_group": "R-3", "property": "Seebeck coefficient against doping and temperature", "of": {"carriers": "electrons"}, "method": {"name": "Boltzmann equation at a constant relaxation time, on HSE06's bands with spin–orbit coupling, as our own script fitted them to its levels and r²SCAN's", "program": "The DFT code and BoltzTraP2 26.3.1", "known_error": "In our only tests with gaps over 1 eV in r²SCAN, on three oxides and TiCoSb, whose gaps reach 2.2 eV, it fell short of all 14 measured coefficients, typically by a third."}, "notes": ["BoltzTraP2 interpolated the bands from 48 k-points that symmetry leaves distinct, and misses further points near the edges by about 3 meV.", "Each mass is that of one parabolic band with as many electrons and the same conductivity or Seebeck coefficient.", "The values without an axis are for grains of all orientations side by side.", "While one sign of carrier conducts, the coefficient depends on how the relaxation time changes with energy, and not on its length. The second set of values has scattering in proportion to the density of states, which in doped crystals missed measurements by more, nearly always falling short, and sometimes had the wrong sign.", "The highest power factor is sought among the dopings of 10¹⁷ to 10²¹ per cm³ that give the coefficient the carriers' own sign, and leave the Fermi level within 0.5 eV of the gap.", "Doping only moves the Fermi level in the static crystal's bands, which is crude at 10²¹ per cm³. Phonon drag and polarons are left out, and whether the crystal can be so doped or so heated isn't calculated.", "The remaining notes are on the crystal's structure and ground state.", "In our tests on compounds of Rh, Ir, Pd, Pt or Au with oxygen or a halogen, the gap in r²SCAN was typically 30 to 50% narrower than HSE06's, which may itself be too wide."], "caution": "Some of these results are doubtful; see the notes after them.", "structure": {"cell": {"a": 13.068, "c": 9.537}, "sites": [["Ba", "3a", 0, 0, 0], ["Ba", "18f", 0.0365, 0.4678, 0.2994], ["Pd", "3b", 0, 0, 0.5], ["B", "18f", 0.057, 0.1881, 0.2545], ["O", "18f", 0.0096, 0.254, 0.2056], ["O", "18f", 0.0278, 0.1485, 0.3949], ["O", "18f", 0.0345, 0.866, 0.179]], "relaxed_in": "r²SCAN", "starting_structure": "a guess, made by putting other elements into another crystal's structure, and relaxing or resizing it with learned potentials"}, "values": {"net_doping_per_cm3": [1e+18, 1e+19, 1e+20, 1e+21], "seebeck_coefficient_microvolt_per_K": {"300 K": [-777, -578, -379, -174], "600 K": [-782, -584, -385, -177], "900 K": [-782, -584, -385, -177]}, "seebeck_coefficient_with_scattering_by_density_of_states_microvolt_per_K": {"300 K": [-789, -591, -392, -186], "600 K": [-791, -593, -393, -187], "900 K": [-792, -593, -394, -187]}, "seebeck_coefficient_by_axis_microvolt_per_K": {"a": {"300 K": [-776, -578, -378, -173], "600 K": [-782, -583, -384, -177], "900 K": [-782, -584, -384, -176]}, "c": {"300 K": [-779, -580, -381, -176], "600 K": [-784, -585, -386, -179], "900 K": [-783, -585, -386, -178]}}, "conductivity_over_relaxation_time_1e18_per_ohm_m_s": {"300 K": [0.00015, 0.0015, 0.015, 0.13], "600 K": [8.1e-05, 0.00081, 0.008, 0.072], "900 K": [5.6e-05, 0.00056, 0.0055, 0.05]}, "conductivity_over_relaxation_time_by_axis_1e18_per_ohm_m_s": {"a": {"300 K": [0.00015, 0.0015, 0.015, 0.13], "600 K": [8.3e-05, 0.00083, 0.0082, 0.074], "900 K": [5.7e-05, 0.00057, 0.0056, 0.051]}, "c": {"300 K": [0.00014, 0.0014, 0.014, 0.12], "600 K": [7.8e-05, 0.00078, 0.0077, 0.07], "900 K": [5.4e-05, 0.00054, 0.0053, 0.048]}}, "fermi_level_above_the_conduction_band_bottom_eV": {"300 K": [-0.21, -0.15, -0.09, -0.03], "600 K": [-0.44, -0.33, -0.21, -0.08], "900 K": [-0.68, -0.5, -0.32, -0.13]}, "conductivity_mass_in_electron_masses": {"300 K": [190, 190, 190, 220], "600 K": [350, 350, 350, 390], "900 K": [500, 500, 510, 570]}, "seebeck_mass_in_electron_masses": {"300 K": [9.0, 9.0, 8.8, 7.6], "600 K": [4.7, 4.7, 4.6, 3.9], "900 K": [3.1, 3.1, 3.1, 2.6]}, "highest_power_factor_over_relaxation_time_1e10_W_per_m_K2_s": {"300 K": 0.41, "600 K": 0.23, "900 K": 0.16}, "doping_at_that_power_factor_per_cm3": {"300 K": 7e+20, "600 K": 7e+20, "900 K": 7e+20}, "seebeck_coefficient_at_that_power_factor_microvolt_per_K": {"300 K": -202, "600 K": -206, "900 K": -206}, "gap_of_these_bands_eV": 3.0}, "ground_state": {"method": "r²SCAN", "program": "dft", "energy_above_hull_meV_per_atom": 0, "magnetic_order": "none"}, "notes_on_the_results": {"notes": ["The electrons are so heavy that they may hop rather than move in bands, which the calculation assumes.", "The bands are r²SCAN's, corrected by a fit to HSE06's own levels at 34 k-points. Near the edges the fit misses a point that is left out of it by about 6 meV, on average.", "The bands have a gap of 3.00 eV, against a gap of 1.97 eV in r²SCAN with spin–orbit coupling.", "Within 0.3 eV of their bottom, the conduction bands have minima at the zone-boundary point k = (0, 1, 0.5) (one valley) and at the zone-boundary point k = (0, 1, 0.5) (one valley, 0.03 eV higher). Here k is in the reciprocal axes of the conventional cell. Near the valence band's top the fit misses one of HSE06's own levels by 26 meV. Valleys with a barrier of under 15 meV between them count as one."]}, "run_times": {"this_property": ["r²SCAN+SOC single point with band energies, 4 runs (32 atoms, 3×3×3 k-mesh): from 18 s (bands at 4 k-points) to 41 s (bands at 19 k-points) on 16 vCPUs, summing to 2.0 min.", "Gaussian-process model of a hybrid's correction to the bands, 3 runs: 1 s each on 4 vCPUs (AMD EPYC), summing to 3 s.", "HSE06+SOC single point with band energies, 4 runs (32 atoms, 2×2×2 k-mesh, light settings): from 2.3 min (bands at 6 k-points) to 3.7 min (bands at 9 k-points) on 32 vCPUs (Intel Xeon), summing to 11 min.", "BoltzTraP2, band interpolation and Boltzmann transport (32 atoms, 22 bands, 48 irreducible k-points): 4 s on 4 vCPUs (AMD EPYC).", "BoltzTraP2, band interpolation and search for valleys (32 atoms, 22 bands, 48 irreducible k-points): 1 s on 4 vCPUs (AMD EPYC).", "Together these used 6.6 vCPU-hours."]}}